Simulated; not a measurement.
{"formula": "YSi3", "space_group": "I4/mmm", "property": "plasma frequency and Fermi velocity", "method": {"name": "r²SCAN", "program": "The DFT code and BoltzTraP2 26.3.1", "known_error": "In our tests on 28 metals, its plasma frequencies missed the measured ones by 13% in the median and were mostly too high, most of all in the magnets Fe and FeSn, at 1.7 and 2.6 times the measured."}, "notes": ["BoltzTraP2 interpolated the bands from 1183 irreducible k-points. The sums over the Fermi surface are at 300 K, without spin–orbit coupling. The plasma frequency is Drude's, unscreened. All electrons are taken to have one mean free path λ, which isn't calculated. Correlations that make electrons heavier are left out.", "The remaining notes are on the crystal's structure and ground state.", "A real form can lie above another if it is made at high pressure or temperature. DFT can also misrank two forms, as r²SCAN puts rutile above anatase, and hcp Co above bcc."], "caution": "The crystal's structure or ground state is in some doubt; see the notes after the results.", "values": {"plasma_frequency_eV": 4.14, "rms_fermi_velocity_1e5_m_per_s": 5.7, "resistivity_times_mean_free_path_1e-16_ohm_m2": 18.0, "lowest_plasma_frequency_eV": 3.63, "highest_plasma_frequency_eV": 4.37, "resistivity_times_mean_free_path_along_best_axis_1e-16_ohm_m2": 16.4, "resistivity_times_mean_free_path_along_worst_axis_1e-16_ohm_m2": 22.5}, "structure": {"cell": {"a": 7.212, "c": 10.865}, "sites": [["Y", "4d", 0, 0.5, 0.25], ["Y", "4e", 0, 0, 0.1707], ["Si", "8i", 0.3287, 0, 0], ["Si", "16m", 0.187, 0.187, 0.3896]], "relaxed_in": "r²SCAN", "starting_structure": "a calculated one from the Materials Project"}, "ground_state": {"method": "r²SCAN", "program": "dft", "energy_above_hull_meV_per_atom": 161, "magnetic_order": "none"}, "notes_on_the_results": {"notes": ["The plasma frequency is 4.37 eV in the ab plane and 3.63 along c, with a root mean square of 4.14.", "The resistivity times λ is 16.4 × 10⁻¹⁶ Ω m² in the ab plane and 22.5 along c, with a harmonic mean of 18.0.", "The remaining notes are on the crystal's structure and ground state.", "Another structure of this formula, one built by analogy with a form of YGe₃, in space group Cmcm, lies 19 meV per atom below the crystal."]}, "run_times": {"this_property": ["r²SCAN single point with band energies, 9 runs (16 atoms, 200 k-points): from 8 s (bands at 40 k-points) to 71 s (bands at 1,183 k-points) on 16 vCPUs, summing to 3.7 min.", "BoltzTraP2, band interpolation and Boltzmann transport, 5 runs (16 atoms, 7 bands): from 7 s (75 irreducible k-points) to 22 s (1,183 irreducible k-points) on 4 vCPUs, summing to 58 s.", "Together these used 64 vCPU-minutes."]}}